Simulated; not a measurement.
{"formula": "Gd2TiO5", "space_group": "P2_1/c", "property": "altermagnetism and spin splitting", "method": {"name": "r²SCAN", "program": "dft", "known_error": "Its classing of a given order agreed with a second analysis for all 137 antiferromagnets in our tests, so it is as sure as the calculated order and structure."}, "notes": ["These values belong to the calculated collinear order, which may well not be the real one, and another order would have others.", "The remaining notes are on the crystal's structure and ground state.", "In a wide-gap oxide of Ti, V, Nb, Ta, Mo or W, the gap in r²SCAN is typically 0 to 15% below the measured edge of absorption, by our tests.", "r²SCAN can choose the wrong magnetic order, or give one to a crystal that really has none."], "caution": "Some of these results are doubtful; see the notes after them.", "values": {"is_altermagnet": false, "largest_spin_moment_within_a_sphere_μB": 6.85, "best_other_order_less_best_altermagnet_meV_per_magnetic_atom": -0.4}, "structure": {"cell": {"a": 9.495, "b": 7.067, "c": 6.916, "beta": 97.53}, "sites": [["Gd", "4e", 0.0316, 0.1194, 0.228], ["Gd", "4e", 0.3489, 0.1442, 0.9716], ["Ti", "4e", 0.2992, 0.6027, 0.9733], ["O", "4e", 0.1035, 0.1198, 0.9134], ["O", "4e", 0.107, 0.6439, 0.9638], ["O", "4e", 0.2803, 0.0711, 0.2722], ["O", "4e", 0.3604, 0.0697, 0.653], ["O", "4e", 0.4042, 0.6815, 0.4821]], "relaxed_in": "r²SCAN", "starting_structure": "a calculated one from the Alexandria database"}, "ground_state": {"method": "r²SCAN", "program": "dft", "energy_above_hull_meV_per_atom": 48, "magnetic_order": "antiferromagnetic", "kind_of_order_is_decided_in_this_method": false}, "notes_on_the_results": {"notes": ["In the calculated order, spins are opposed in all of the Gd2–Gd2 pairs at 3.50 Å and in all of the Gd1–Gd1 pairs at 3.56 Å. An element's sites are numbered as they come in the structure. The real crystal's pattern can be another.", "It isn't an altermagnet, since an inversion takes one spin's atoms to the other's, which makes the two spins' bands the same at every k-point. Of the orders that were searched, the best altermagnet lies within 0.5 meV per Gd of it, which is too close to rank. That compares the best order of each sort on the structure and k-points of the search's rougher runs, and so leaves out what each gains by relaxing.", "The remaining notes are on the crystal's structure and ground state.", "The crystal lies 48 meV per atom above another structure of this formula, one from the Materials Project in space group Pnma.", "The magnetic order is undecided, since the lowest states are too close to rank with confidence."]}}